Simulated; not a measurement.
{"formula": "MgAm2VO6", "space_group": "C2/m", "property": "magnetic ground state among collinear orders", "method": {"name": "r²SCAN+U (U = 1 eV on V)", "program": "dft", "known_error": "On oxides and halides with a U in our tests, it told rightly whether a magnet has a net moment or is an antiferromagnet in 158 of 184, missed measured ordered moments by 0.3 μB on average, and gave an order to 10 of 11 that really have none."}, "notes": ["The moments are spins alone, and a site's is that within a sphere whose radius is about 0.4 of its atom's shortest bond.", "A label such as O1 counts that element's sites, in the structure's order.", "The values with spin–orbit coupling rest on a further run, with no atom moved and the spins started along c. All the others leave it out.", "Nearly all the compounds of Am from which the hull is built are copies of like elements' compounds, so a missing competing phase is likelier than usual.", "A partly filled 5f shell has several states in r²SCAN, and a calculation can end in one that is up to 0.1 eV per atom above the lowest, with another gap and another ranking of the magnetic orders. In our tests against measurement, r²SCAN bound trivalent americium too weakly, by about 0.8 eV for each Am atom, and tetravalent by 0.4. So it can make americium divalent where it really isn't.", "The moments on americium are the spins alone, without the orbital moment. In trivalent americium, the usual kind, the orbital moment cancels the spin, so americium may really have no moment.", "r²SCAN puts the filled 5f levels of americium too high and the empty ones too low, so the real gap may be much wider than r²SCAN's, as it was by 1.5 to 2 eV in our tests of three dioxides.", "With spin–orbit coupling a gap in r²SCAN+U is usually too narrow, so it needn't be nearer the real one than the gap without.", "With a U, an order of the d orbitals can distort a crystal far more than it really does."], "caution": "Some of these results are doubtful; see the notes after them.", "values": {"magnetic_order": "ferromagnetic", "kind_of_order_is_decided_in_this_method": false, "net_moment_μB_per_formula_unit": 13.0, "magnetisation_T": 1.31, "site_moments_μB": {"Am": 5.48, "V": 0.81, "O1": -0.04}, "with_spin_orbit": {"sizes_of_spin_moments_μB": {"Am": 5.29, "V": 0.84}, "net_spin_moment_μB_per_formula_unit": 12.69}, "without_it_on_the_same_k_points": {"sizes_of_spin_moments_μB": {"Am": 5.48, "V": 0.81}, "net_spin_moment_μB_per_formula_unit": 13.0}, "list_of_orders": [{"order": "parallel spins", "energy_meV_per_magnetic_atom": 0}, {"order": "spins opposed in all of the Am–V pairs at 3.30 Å, none at 3.44 Å, none of the Am–Am pairs at 5.44 Å and 2/3 at 5.47 Å", "energy_meV_per_magnetic_atom": 1.2}, {"order": "spins opposed in all of the Am–V pairs at 3.30 Å, none at 3.44 Å, half of the Am–Am pairs at 5.44 Å and 2/3 at 5.47 Å", "energy_meV_per_magnetic_atom": 6.1}, {"order": "Am opposed to V (spins opposed in all of the Am–V pairs at 3.30 Å, all at 3.44 Å, none of the Am–Am pairs at 5.44 Å and none at 5.47 Å)", "energy_meV_per_magnetic_atom": 11.2}]}, "structure": {"cell": {"a": 9.395, "b": 5.471, "c": 5.568, "beta": 125.91}, "sites": [["Mg", "2a", 0, 0, 0], ["Am", "4i", 0.2504, 0, 0.7678], ["V", "2d", 0, 0.5, 0.5], ["O", "4i", 0.2632, 0, 0.3546], ["O", "8j", 0.0544, 0.2539, 0.7992]], "relaxed_in": "r²SCAN+U (U = 1 eV on V)", "starting_structure": "a guess, made by putting other elements into another crystal's structure, with its cell estimated from like compounds, by learned potentials and a fit to DFT's volumes"}, "ground_state": {"method": "r²SCAN+U", "program": "dft", "energy_above_hull_meV_per_atom": 35}, "notes_on_the_results": {"notes": ["By their coarse meshes of k-points, the list's energies can be several meV off.", "The crystal's relaxation began in space group R-3 with 10 atoms in the primitive cell, and didn't keep that symmetry.", "The magnetic order is undecided, since the lowest states are too close to rank with confidence. One of them has opposed spins and no net moment, and the values are for another. The pairs that O bridges at over 140° are Am–O–Am at 5.44 Å (169°) and 5.47 Å (155 to 169°).", "This is the lowest state found from 14 collinear starts. The list's distances and energies, per Am or V atom, are from rougher runs with fewer k-points, on the structure relaxed from parallel spins. With the two compared states relaxed and with the full k-points, the best other state lies 0.5 meV per Am or V atom higher. The gap depends on the order: in r²SCAN+U and on the same k-points, another state, with opposed spins and no net moment, has a gap that is 0.30 eV wider. The list leaves out further states, from +6.1 up.", "The electrons with a U may settle in several states, and this is the lowest that a search found in this cell. The orbitals with a U have less symmetry than the starting structure, and the atoms were free to follow. A run that starts from free atoms' orbitals, with high parallel spins, ends instead in a metal. Before DFT's relaxation, which may have begun from a structure that a learned potential had relaxed, that lies 4 meV per atom above the lowest state that a search of the orbitals finds."]}}